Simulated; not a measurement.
{"formula": "Nb2CrRh9", "space_group": "P4/mmm", "property": "plasma frequency and Fermi velocity", "method": {"name": "r²SCAN", "program": "The DFT code and BoltzTraP2 26.3.1", "known_error": "In our tests on 28 metals, its plasma frequencies missed the measured ones by 13% in the median and were mostly too high, most of all in the magnets Fe and FeSn, at 1.7 and 2.6 times the measured."}, "notes": ["BoltzTraP2 interpolated the bands from 2825 irreducible k-points. The sums over the Fermi surface are at 300 K, without spin–orbit coupling. The plasma frequency is Drude's, unscreened. All electrons are taken to have one mean free path λ, which isn't calculated. Correlations that make electrons heavier are left out.", "These are the figures of the magnetic order that is given, and can change much with that order.", "The remaining notes are on the crystal's structure and ground state.", "r²SCAN puts the magnetic metals Cr, Fe and Co too low in energy beside many of their compounds, so one that has been made can seem unstable, most of all where that element is among its competing phases.", "r²SCAN can give a metal moments that are too large, or that the real one lacks, and can choose the wrong order."], "caution": "The crystal's structure or ground state is in some doubt; see the notes after the results.", "values": {"plasma_frequency_eV": 4.46, "rms_fermi_velocity_1e5_m_per_s": 3.98, "resistivity_times_mean_free_path_1e-16_ohm_m2": 10.8, "lowest_plasma_frequency_eV": 3.01, "highest_plasma_frequency_eV": 5.03, "resistivity_times_mean_free_path_along_best_axis_1e-16_ohm_m2": 8.56, "resistivity_times_mean_free_path_along_worst_axis_1e-16_ohm_m2": 22.3}, "structure": {"cell": {"a": 3.843, "c": 11.512}, "sites": [["Nb", "2g", 0, 0, 0.3301], ["Cr", "1a", 0, 0, 0], ["Rh", "1c", 0.5, 0.5, 0], ["Rh", "2e", 0, 0.5, 0.5], ["Rh", "2h", 0.5, 0.5, 0.3321], ["Rh", "4i", 0, 0.5, 0.163]], "relaxed_in": "r²SCAN", "starting_structure": "a calculated one from the Alexandria database"}, "ground_state": {"method": "r²SCAN", "program": "dft", "energy_above_hull_meV_per_atom": 24, "magnetic_order": "antiferromagnetic", "kind_of_order_is_decided_in_this_method": false}, "notes_on_the_results": {"notes": ["The plasma frequency is 5.03 eV in the ab plane and 3.01 along c, with a root mean square of 4.46. On their own k-mesh, these sums have 0.68 states per eV and atom at the Fermi level.", "The resistivity times λ is 8.56 × 10⁻¹⁶ Ω m² in the ab plane and 22.3 along c, with a harmonic mean of 10.8.", "The remaining notes are on the crystal's structure and ground state.", "The magnetic order is undecided, since the lowest states are too close to rank with confidence."]}, "run_times": {"this_property": ["r²SCAN single point with band energies, 36 runs (24 atoms, 324 k-points, spin-polarised): from 49 s (bands at 143 k-points) to 5.1 min (bands at 160 k-points) on 16 vCPUs, summing to 80 min.", "BoltzTraP2, band interpolation and Boltzmann transport, 6 runs (24 atoms, 54 bands): from 5 s (77 irreducible k-points) to 1.8 min (2,825 irreducible k-points) on 4 vCPUs, summing to 2.8 min.", "Together these used 22 vCPU-hours."]}}